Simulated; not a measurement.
{"formula": "BaFeSi4O10", "space_group": "P4/ncc", "property": "electronic permittivity and Born charges", "method": {"name": "HSE06 perturbation theory, with the ions held, on the structure from r²SCAN+U (U = 2.5 eV on Fe), in its magnetic order", "program": "dft", "known_error": "In our tests of HSE06 on 15 magnetic insulators, beside four in which it gave no value or didn't finish, the electronic permittivity was typically 6% from the measured one, and no crystal's mean error was much over 10%, except in two compounds of Eu, whose values were 20 and 51% too high."}, "notes": ["The indices and the reflectance, at normal incidence, hold well below the gap and above the vibrations, and the polarisability is by Clausius and Mossotti's relation. A single permittivity is a mean over directions, and the single index and the reflectance follow from the mean electronic permittivity. The principal indices are listed lowest first, and the birefringence is their spread.", "Tensors have x along a and y in the plane of a and b, and a Born tensor is that of the atom at its site's listed position, with a row for each direction of the field. An element's sites are numbered in the structure's order.", "The structure's stability wasn't tested in HSE06.", "The remaining notes are on the crystal's structure and ground state.", "In our tests on oxides, the gap in r²SCAN with a U missed measured ones by 0.5 eV on average, and was about as often too wide as too narrow.", "r²SCAN+U can choose the wrong magnetic order, or give one to a crystal that really has none."], "caution": "The crystal's structure or ground state is in some doubt; see the notes after the results.", "structure": {"origin_choice": 2, "cell": {"a": 7.553, "c": 16.181}, "sites": [["Ba", "4b", 0.75, 0.25, 0], ["Fe", "4c", 0.25, 0.25, 0.0926], ["Si", "16g", 0.0174, 0.0666, 0.3456], ["O", "8f", 0.529, 0.471, 0.25], ["O", "16g", 0.0035, 0.2204, 0.863], ["O", "16g", 0.0236, 0.1134, 0.0902]], "relaxed_in": "r²SCAN+U (U = 2.5 eV on Fe)", "starting_structure": "a measured one from the Crystallography Open Database"}, "values": {"electronic_permittivity": 2.56, "refractive_index": 1.6, "principal_refractive_indices": [1.594, 1.603, 1.603], "birefringence": 0.009, "reflectance_below_the_gap": 0.053, "electronic_polarisability_Å3_per_formula_unit": 18.8, "electronic_permittivity_tensor": [[2.57, 0, 0], [0, 2.57, 0], [0, 0, 2.54]], "born_charges_e": [{"site": "Ba", "mean": 2.65, "tensor": [[2.58, -0.01, 0], [0.01, 2.58, 0], [0, 0, 2.8]]}, {"site": "Fe", "mean": 2.09, "tensor": [[2.8, -0.03, 0], [0.03, 2.8, 0], [0, 0, 0.67]]}, {"site": "Si", "mean": 3.35, "tensor": [[3.38, 0.01, -0.03], [0.07, 3.27, 0.04], [0.02, 0.04, 3.41]]}, {"site": "O1", "mean": -1.81, "tensor": [[-1.17, -0.13, 0.43], [-0.13, -1.17, 0.43], [0.33, 0.33, -3.1]]}, {"site": "O2", "mean": -1.86, "tensor": [[-1.29, 0.22, 0.21], [0.24, -3.02, -0.01], [0.18, -0.02, -1.28]]}, {"site": "O3", "mean": -1.77, "tensor": [[-2.06, -0.37, 0.06], [-0.36, -1.81, 0.39], [0.01, 0.35, -1.44]]}]}, "measured": ["Measured: refractive index 1.619 (gillespite, at 589 nm, along c).", "Measured: refractive index 1.619 (at 589 nm, least principal value).", "Measured: size of the birefringence 0.002 (gillespite, single crystal, at 589 nm)."], "ground_state": {"method": "r²SCAN+U", "program": "dft", "energy_above_hull_meV_per_atom": 0, "magnetic_order": "ferromagnetic", "kind_of_order_is_decided_in_this_method": false}, "notes_on_the_results": {"notes": ["The remaining notes are on the crystal's structure and ground state.", "The magnetic order is undecided, since the lowest states are too close to rank with confidence.", "The gap depends on the order: in r²SCAN+U and on the same k-points, another state, with opposed spins and no net moment, has a gap that is 0.17 eV wider."]}, "run_times": {"this_property": ["HSE06 single point (64 atoms, 4 k-points, spin-polarised): 11 min on 16 vCPUs (AMD EPYC).", "HSE06 DFPT permittivity and Born charges with their ground state (64 atoms, 4 k-points, spin-polarised): 27 min on 32 vCPUs (AMD EPYC).", "Together these used 17 vCPU-hours."]}}